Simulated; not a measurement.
{"formula": "HgCr2Se4", "space_group": "Fd-3m", "property": "cell", "units": {"volume": "Å³ per atom", "a": "Å"}, "notes": ["A calculated cell leaves out zero-point and thermal expansion, unless its method names them.", "The starting structure is a calculated one from the Materials Project, with 14 atoms in the primitive cell.", "The ground states with a U are in PBE+U (U = 2.8 eV on Cr).", "Each ground state has the lowest of a few collinear magnetic orders, which needn't be the real crystal's.", "A method without structure_from relaxed the crystal itself. Its time sums all of its runs on this crystal, with any search of magnetic orders. A method with structure_from starts from that ground state, whose runs its time leaves out, and so does one with relaxed_again_from, which then relaxes the crystal by its own method. Runs on elements and free atoms, which many crystals share, are mostly left out too. Machines differ, so like runs' times can differ severalfold. K-points are counted before symmetry."], "notes_on_several_methods": [{"methods": ["LDA", "AM05", "BLYP", "PBE", "PBEsol", "revPBE", "RPBE", "BEEF-vdW", "optB86b-vdW", "optB88-vdW", "PBE+D3", "rev-vdW-DF2", "revPBE+D3", "rVV10", "vdW-DF-cx", "vdW-DF2", "vdW-DF3-opt2", "MS2", "OFR2", "revTPSS", "r²SCAN", "r²SCAN+D3", "r²SCAN+D4", "r²SCAN+rVV10", "SCAN"], "note": "The ground state's runs didn't search the filling of the open d or f shell, so a state of lower energy, perhaps with a gap, may have been missed."}], "caution": "Some of these results are doubtful; see the notes after them.", "calculated": {"the local density approximation": [{"method": "LDA", "program": "our DFT code", "values": {"volume": 21.09, "a": 10.571}, "magnetic_order": "ferromagnetic", "vCPU_hours": 1.6, "longest_run": "Our DFT code, LDA single point (28 atoms, 64 k-points, spin-polarised, light settings): 5.1 min on 4 vCPUs (Intel Xeon)"}], "GGAs": [{"method": "AM05", "program": "VASP 6.6.1", "values": {"volume": 21.97, "a": 10.716}, "magnetic_order": "ferromagnetic"}, {"method": "BLYP", "program": "our DFT code", "values": {"volume": 24.57, "a": 11.122}, "magnetic_order": "ferromagnetic", "vCPU_hours": 1.1, "longest_run": "Our DFT code, BLYP single point (14 atoms, 8×8×8 k-mesh, spin-polarised): 4.2 min on 4 vCPUs (Intel Xeon)"}, {"method": "PBE", "program": "our DFT code", "values": {"volume": 23.03, "a": 10.886}, "magnetic_order": "ferromagnetic", "vCPU_hours": 1.8, "longest_run": "Our DFT code, PBE single point (14 atoms, 8×8×8 k-mesh, spin-polarised): 4.0 min on 4 vCPUs (Intel Xeon)"}, {"method": "PBEsol", "program": "our DFT code", "values": {"volume": 21.84, "a": 10.694}, "magnetic_order": "ferromagnetic", "vCPU_hours": 1.3, "longest_run": "Our DFT code, PBEsol single point (14 atoms, 8×8×8 k-mesh, spin-polarised): 4.0 min on 4 vCPUs (Intel Xeon)"}, {"method": "revPBE", "program": "our DFT code", "values": {"volume": 23.68, "a": 10.987}, "magnetic_order": "ferromagnetic", "vCPU_hours": 2.3, "longest_run": "Our DFT code, revPBE single point (14 atoms, 8×8×8 k-mesh, spin-polarised): 4.1 min on 4 vCPUs (Intel Xeon)"}, {"method": "RPBE", "program": "our DFT code", "values": {"volume": 23.93, "a": 11.025}, "magnetic_order": "ferromagnetic", "vCPU_hours": 2.0, "longest_run": "Our DFT code, RPBE single point (14 atoms, 8×8×8 k-mesh, spin-polarised): 4.0 min on 4 vCPUs (Intel Xeon)"}], "GGAs with dispersion forces": [{"method": "BEEF-vdW", "program": "VASP 6.6.1", "values": {"volume": 23.77, "a": 11}, "magnetic_order": "ferromagnetic"}, {"method": "optB86b-vdW", "program": "VASP 6.6.1", "values": {"volume": 22.55, "a": 10.81}, "magnetic_order": "ferromagnetic"}, {"method": "optB88-vdW", "program": "VASP 6.6.1", "values": {"volume": 23.01, "a": 10.881}, "magnetic_order": "ferromagnetic"}, {"method": "PBE+D3", "program": "our DFT code", "caution": "Some of these results are doubtful; see the notes after them.", "values": {"volume": 22.02, "a": 10.723}, "magnetic_order": "ferromagnetic", "vCPU_hours": 1.4, "longest_run": "Our DFT code, PBE+D3 single point (14 atoms, 8×8×8 k-mesh, spin-polarised): 3.6 min on 4 vCPUs (Intel Xeon)"}, {"method": "rev-vdW-DF2", "program": "VASP 6.6.1", "values": {"volume": 22.61, "a": 10.818}, "magnetic_order": "ferromagnetic"}, {"method": "revPBE+D3", "program": "our DFT code", "caution": "Some of these results are doubtful; see the notes after them.", "values": {"volume": 21.64, "a": 10.661}, "magnetic_order": "ferromagnetic", "vCPU_hours": 1.4, "longest_run": "Our DFT code, revPBE+D3 single point (28 atoms, 64 k-points, spin-polarised, light settings): 5.5 min on 4 vCPUs (Intel Xeon)"}, {"method": "rVV10", "program": "VASP 6.6.1", "values": {"volume": 23.52, "a": 10.961}, "magnetic_order": "ferromagnetic"}, {"method": "vdW-DF-cx", "program": "VASP 6.6.1", "values": {"volume": 22.2, "a": 10.753}, "magnetic_order": "ferromagnetic"}, {"method": "vdW-DF2", "program": "VASP 6.6.1", "values": {"volume": 25.3, "a": 11.231}, "magnetic_order": "ferromagnetic"}, {"method": "vdW-DF3-opt2", "program": "VASP 6.6.1", "values": {"volume": 22.47, "a": 10.796}, "magnetic_order": "ferromagnetic"}], "meta-GGAs": [{"method": "LAK", "program": "VASP 6.6.1", "values": {"volume": 23.82, "a": 11.008}, "magnetic_order": "ferromagnetic"}, {"method": "MS2", "program": "VASP 6.6.1", "notes": ["In our tests on magnetic metals, MS2's runs in VASP on one structure settled in states up to 0.17 eV per atom apart."], "values": {"volume": 22.37, "a": 10.781}, "magnetic_order": "ferromagnetic"}, {"method": "OFR2", "program": "VASP 6.6.1", "values": {"volume": 21.96, "a": 10.714}, "magnetic_order": "ferromagnetic"}, {"method": "revTPSS", "program": "VASP 6.6.1", "values": {"volume": 22.43, "a": 10.789}, "magnetic_order": "ferromagnetic"}, {"method": "r²SCAN", "program": "our DFT code", "values": {"volume": 22.67, "a": 10.828}, "magnetic_order": "ferromagnetic", "vCPU_hours": 1.7, "longest_run": "Our DFT code, r²SCAN relaxation (28 atoms, 256 k-points, spin-polarised, 4 steps): 1.8 min on 16 vCPUs (AMD EPYC)"}, {"method": "r²SCAN", "program": "VASP 6.6.1", "values": {"volume": 22.68, "a": 10.829}, "magnetic_order": "ferromagnetic"}, {"method": "r²SCAN+D3", "program": "our DFT code", "caution": "Some of these results are doubtful; see the notes after them.", "values": {"volume": 22.24, "a": 10.759}, "magnetic_order": "ferromagnetic", "vCPU_hours": 2.1, "longest_run": "Our DFT code, r²SCAN+D3 relaxation (28 atoms, 256 k-points, spin-polarised, 4 steps): 3.1 min on 16 vCPUs (Intel Xeon)"}, {"method": "r²SCAN+D4", "program": "our DFT code", "values": {"volume": 22.38, "a": 10.782}, "magnetic_order": "ferromagnetic", "vCPU_hours": 1.8, "longest_run": "Our DFT code, r²SCAN+D4 single point (28 atoms, 256 k-points, spin-polarised): 1.9 min on 16 vCPUs (Intel Xeon)"}, {"method": "r²SCAN+rVV10", "program": "our DFT code", "values": {"volume": 22.34, "a": 10.775}, "magnetic_order": "ferromagnetic", "vCPU_hours": 3.3, "longest_run": "Our DFT code, r²SCAN+rVV10 relaxation (28 atoms, 256 k-points, spin-polarised, 4 steps): 3.4 min on 16 vCPUs (Intel Xeon)"}, {"method": "SCAN", "program": "VASP 6.6.1", "values": {"volume": 22.41, "a": 10.787}, "magnetic_order": "ferromagnetic"}], "functionals with a Hubbard U": [{"method": "PBE+U", "program": "our DFT code", "values": {"volume": 23.66, "a": 10.983}, "magnetic_order": "ferromagnetic", "vCPU_hours": 2.0, "longest_run": "Our DFT code, PBE+U single point (14 atoms, 8×8×8 k-mesh, spin-polarised): 3.3 min on 4 vCPUs (Intel Xeon)"}], "hybrid functionals": [{"method": "B3LYP", "program": "our DFT code", "values": {"volume": 23.8, "a": 11.005}, "magnetic_order": "ferromagnetic", "vCPU_hours": 14, "longest_run": "Our DFT code, B3LYP single point (28 atoms, 16 k-points, spin-polarised): 5.7 min on 32 vCPUs (Intel Xeon)"}, {"method": "HSE06", "program": "our DFT code", "values": {"volume": 22.64, "a": 10.823}, "magnetic_order": "ferromagnetic", "vCPU_hours": 18, "longest_run": "Our DFT code, HSE06 single point (28 atoms, 16 k-points, spin-polarised): 15 min on 32 vCPUs (Intel Xeon)"}, {"method": "HSE06+D3", "program": "our DFT code", "caution": "Some of these results are doubtful; see the notes after them.", "values": {"volume": 21.54, "a": 10.645}, "magnetic_order": "ferromagnetic", "vCPU_hours": 15, "longest_run": "Our DFT code, HSE06+D3 relaxation (28 atoms, 16 k-points, spin-polarised, 5 steps): 5.3 min on 32 vCPUs (Intel Xeon)"}, {"method": "HSEsol", "program": "our DFT code", "values": {"volume": 21.88, "a": 10.7}, "magnetic_order": "ferromagnetic", "vCPU_hours": 30, "longest_run": "Our DFT code, HSEsol relaxation (28 atoms, 16 k-points, spin-polarised, 5 steps): 21 min on 32 vCPUs (Intel Xeon)"}, {"method": "PBE0", "program": "our DFT code", "values": {"volume": 22.62, "a": 10.82}, "magnetic_order": "ferromagnetic", "vCPU_hours": 10, "longest_run": "Our DFT code, PBE0 single point (28 atoms, 16 k-points, spin-polarised): 3.7 min on 32 vCPUs (AMD EPYC)"}, {"method": "r²SCAN0", "program": "our DFT code", "values": {"volume": 22.47, "a": 10.797}, "magnetic_order": "ferromagnetic", "vCPU_hours": 12, "longest_run": "Our DFT code, r²SCAN0 single point (28 atoms, 16 k-points, spin-polarised): 4.8 min on 32 vCPUs (AMD EPYC)"}, {"method": "r²SCANh", "program": "our DFT code", "values": {"volume": 22.59, "a": 10.815}, "magnetic_order": "ferromagnetic", "vCPU_hours": 12, "longest_run": "Our DFT code, r²SCANh single point (28 atoms, 16 k-points, spin-polarised): 3.6 min on 32 vCPUs (AMD EPYC)"}]}, "notes_on_the_results": {"notes_on_several_methods": [{"methods": ["PBE+D3", "revPBE+D3", "r²SCAN+D3", "HSE06+D3"], "note": "D3's coefficients change steeply with this crystal's size, which may have given it a false cell, energy, modulus or magnetic order."}]}}